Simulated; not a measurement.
{"formula": "CeVOTe2", "space_group": "C2/m", "property": "relaxed structure and formation energy", "method": {"name": "r²SCAN", "program": "dft", "known_error": "On magnetic metals in our tests, it missed measured formation enthalpies by 0.08 eV per atom and volumes by 2% on average. Its competing phases and elements may have used any of our builds. Put on one zero, their energies agreed within 0.13 meV per atom in nine of ten, but about one magnetic run in fifty ended in another state."}, "notes": ["A learned potential took the relaxation's first steps, and DFT finished it. No distortion of lower symmetry was looked for, except any that an order of spins or orbitals brings, so the crystal may be unstable against one.", "The values with spin–orbit coupling rest on a further run, with no atom moved and the spins started along c. All the others leave it out.", "The hull is built from a list of measured and predicted phases of these elements, in the same method. Most of those were relaxed by a learned potential and then loosely by DFT, which in a few left the potential's cell as it was.", "In our tests the cohesive energies of 22 transition metals missed by 0.4 eV per atom on average, and a compound carries its elements' errors in proportion.", "The states at the Fermi level are averaged over about 0.1 eV.", "A label such as V1 counts that element's sites, in the structure's order.", "Our list of phases has no other structure of this formula, so none was compared.", "r²SCAN leaves the 4f electron of trivalent Ce at the Fermi level, which can make an insulator a metal. A partly filled 4f shell has several states in r²SCAN, and a calculation can end in one that is up to 0.1 eV per atom above the lowest.", "r²SCAN can give a metal moments that are too large, or that the real one lacks, and can choose the wrong order.", "The moment on Ce is the spin alone, without the orbital moment, which opposes the spin and is usually larger."], "structure": {"cell": {"a": 12.066, "b": 4.053, "c": 9.271, "beta": 93.82}, "sites": [["Ce", "4i", 0.2175, 0, 0.3373], ["V", "2a", 0, 0, 0], ["V", "2d", 0, 0.5, 0.5], ["O", "4i", 0.3308, 0, 0.55], ["Te", "4i", 0.0588, 0, 0.7058], ["Te", "4i", 0.3552, 0, 0.9373]], "relaxed_in": "r²SCAN", "before_relaxation": {"source": "a calculated one, made by putting other elements into a structure from the Materials Project or the Crystallography Open Database and relaxing it with the learned potential PET-OMat", "space_group": "C2/m", "cell": {"a": 12.173, "b": 4.039, "c": 9.145, "beta": 94.32}, "sites": [["Ce", "4i", 0.2175, 0, 0.3326], ["V", "2a", 0, 0, 0], ["V", "2d", 0, 0.5, 0.5], ["O", "4i", 0.3264, 0, 0.5548], ["Te", "4i", 0.062, 0, 0.7125], ["Te", "4i", 0.3535, 0, 0.9431]]}}, "values": {"formation_energy_eV_per_atom": -1.852, "energy_above_hull_meV_per_atom": 44, "cohesive_energy_eV_per_atom": 5.06, "band_gap_eV": 0.0, "states_at_fermi_level_per_eV_per_atom": 0.64, "unenhanced_sommerfeld_coefficient_mJ_per_K2_per_mol_of_atoms": 1.52, "density_g_per_cm3": 6.79, "volume_Å3_per_atom": 22.62, "magnetic_order": "ferromagnetic", "kind_of_order_is_decided_in_this_method": true, "net_moment_μB_per_formula_unit": 3.14, "formation_energy_with_spin_orbit_eV_per_atom": -1.848, "band_gap_with_spin_orbit_eV": 0.0, "states_at_fermi_level_with_spin_orbit_per_eV_per_atom": 0.66, "dimensions_of_bonding": 3, "is_polar": false, "nearest_neighbours_Å": {"V–O": 2.12, "Ce–O": 2.32, "V–Te": 2.71}, "neighbours": {"Ce": "3 O (1 at 2.32 and 2 at 2.37 Å) and 5 Te (3 at 3.33 and 2 at 3.42 Å) [1 more Te at 4.03 Å]", "V1": "6 Te (4 at 2.71 and 2 at 2.86 Å) [VTe₆ octahedron, angles 83 to 97°]", "V2": "2 O at 2.12 Å (180° apart) and 4 Te at 2.84 Å [VO₂Te₄ octahedron, angles 87 to 93°]", "O": "1 V at 2.12 Å and 3 Ce (1 at 2.32 and 2 at 2.37 Å)", "Te1": "3 V (2 at 2.84 and 1 at 2.86 Å) and 3 Ce (1 at 3.33 and 2 at 3.42 Å)", "Te2": "2 V at 2.71 Å (97° apart) and 2 Ce at 3.33 Å"}, "shortest_distances_of_other_pairs_Å": {"Ce–V": 3.64, "Ce–Ce": 3.68}, "lowest_mixture_of_other_formulas": [{"formula": "Ce2O2Te", "space_group": "I4/mmm", "share_of_atoms": 0.5, "formation_energy_eV_per_atom": -3.214, "structure_is_from": "the Materials Project"}, {"formula": "V3Te4", "space_group": "C2/m", "share_of_atoms": 0.35, "formation_energy_eV_per_atom": -0.595, "structure_is_from": "the Materials Project"}, {"formula": "VTe2", "space_group": "Pa-3", "share_of_atoms": 0.15, "formation_energy_eV_per_atom": -0.54, "structure_is_by_analogy": true}], "energy_above_that_mixture_meV_per_atom": 44}, "notes_on_the_results": {"notes": ["Through its 3 O and 5 Te, Ce shares faces with 2 Ce and 2 V, edges with 2 Ce and 2 V, and corners with 4 Ce and 6 V. Through its 6 Te, V1 shares faces with 2 Ce, edges with 2 V, and corners with 8 Ce and 4 V (V–Te–V 125°). Through its 2 O and 4 Te, V2 shares faces with 2 Ce, edges with 4 Ce and 2 V, and corners with 4 Ce and 4 V (V–Te–V 125°).", "The formation energy is relative to fcc Ce, bcc V, O₂ molecules and trigonal Te.", "The relaxed crystal is itself among the listed phases, one from OQMD."]}, "run_times": {"relaxation_and_ground_state": ["r²SCAN single point, 2 runs (10 atoms): 22 s (225 k-points, light settings) and 41 s (48 k-points, spin-polarised) on 4 vCPUs (Intel Xeon).", "r²SCAN single point, 15 runs (spin-polarised): from 11 s (20 atoms, 120 k-points, light settings) to 52 s (20 atoms, 192 k-points) on 16 vCPUs, summing to 6.1 min.", "r²SCAN relaxation, 2 runs (spin-polarised): 19 s (10 atoms, 162 k-points, 7 steps) and 35 s (20 atoms, 84 k-points, 6 steps) on 16 vCPUs (AMD EPYC).", "r²SCAN single point, 3 runs (spin-polarised, light settings): from 2.6 min (10 atoms, 225 k-points) to 15 min (20 atoms, 120 k-points) on 16 vCPUs, summing to 21 min.", "r²SCAN single point with band energies (10 atoms, 384 k-points, bands at 277 k-points, spin-polarised): 48 s on 16 vCPUs (Intel Xeon).", "r²SCAN single point with density of states (10 atoms, 96 k-points, 768-point k-mesh for the density of states, spin-polarised): 16 s on 16 vCPUs (Intel Xeon).", "r²SCAN+SOC single point with density of states (10 atoms, 96 k-points, 768-point k-mesh for the density of states): 94 s on 16 vCPUs (Intel Xeon).", "Together these used 8.2 vCPU-hours."]}}